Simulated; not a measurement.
{"formula": "Ni5ZnB2", "space_group": "Immm", "property": "Bader charges", "method": {"name": "r²SCAN, with Bader's analysis of the density", "program": "our DFT code", "known_error": "In our tests on over 100 crystals, our DFT code's and VASP's mean charges of an element differed by 0.01 e in the median, and by about 0.3 e at most, in perchlorates, where our DFT code's match a calculation with all the electrons."}, "notes": ["Sites are numbered by element in the order of the structure's list, and are given only where an element's atoms differ by 0.05 e or more.", "A Bader charge is not an oxidation state: in a salt it's usually smaller, and in an alloy it also counts how the atoms share the space.", "Our own script averages the atoms' charges, and gives any maximum of the density on a bond between two like atoms of a non-metal or metalloid to those atoms.", "Electrons between the atoms, as in an electride, count as an atom's unless the density has a maximum there."], "values": {"mean_charges_e": {"Ni": 0.02, "Zn": 0.3, "B": -0.19}, "charges_of_unlike_sites_e": {"Ni1": -0.06, "Ni2": 0.04}, "mean_basin_volumes_Å3": {"Ni": 10.6, "Zn": 11.9, "B": 7.2}}, "structure": {"cell": {"a": 3.101, "b": 5.045, "c": 10.172}, "sites": [["Ni", "2a", 0, 0, 0], ["Ni", "8l", 0, 0.2577, 0.3475], ["Zn", "2d", 0.5, 0, 0.5], ["B", "4i", 0, 0, 0.1976]], "relaxed_in": "r²SCAN", "starting_structure": "a calculated one from the Alexandria database"}, "ground_state": {"method": "r²SCAN", "program": "our DFT code", "energy_above_hull_meV_per_atom": 52, "magnetic_order": "none"}, "run_times": {"this_property": ["Our DFT code, r²SCAN single point with Bader charges (8 atoms, 1,080 k-points): 42 s on 4 vCPUs (AMD EPYC)."]}}